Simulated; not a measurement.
{"formula": "PtBe12", "space_group": "I4/mmm", "property": "plasma frequency and Fermi velocity", "method": {"name": "r²SCAN", "program": "The DFT code and BoltzTraP2 26.3.1", "known_error": "In our tests on 28 metals, its plasma frequencies missed the measured ones by 13% in the median and were mostly too high, most of all in the magnets Fe and FeSn, at 1.7 and 2.6 times the measured."}, "notes": ["BoltzTraP2 interpolated the bands from 453 irreducible k-points. The sums over the Fermi surface are at 300 K, without spin–orbit coupling. The plasma frequency is Drude's, unscreened. All electrons are taken to have one mean free path λ, which isn't calculated. Correlations that make electrons heavier are left out."], "structure": {"cell": {"a": 7.23, "c": 4.178}, "sites": [["Pt", "2a", 0, 0, 0], ["Be", "8f", 0.25, 0.25, 0.25], ["Be", "8i", 0.3489, 0, 0], ["Be", "8j", 0.2759, 0.5, 0]], "relaxed_in": "r²SCAN", "starting_structure": "a calculated one from the Materials Project"}, "values": {"plasma_frequency_eV": 4.21, "rms_fermi_velocity_1e5_m_per_s": 6.76, "resistivity_times_mean_free_path_1e-16_ohm_m2": 19.7, "lowest_plasma_frequency_eV": 3.67, "highest_plasma_frequency_eV": 5.11, "resistivity_times_mean_free_path_along_best_axis_1e-16_ohm_m2": 13.4, "resistivity_times_mean_free_path_along_worst_axis_1e-16_ohm_m2": 25.8}, "ground_state": {"method": "r²SCAN", "program": "dft", "energy_above_hull_meV_per_atom": 130, "magnetic_order": "none"}, "notes_on_the_results": {"notes": ["The plasma frequency is 3.67 eV in the ab plane and 5.11 along c, with a root mean square of 4.21. On their own k-mesh, these sums have 0.12 states per eV and atom at the Fermi level.", "The resistivity times λ is 25.8 × 10⁻¹⁶ Ω m² in the ab plane and 13.4 along c, with a harmonic mean of 19.7."]}, "run_times": {"this_property": ["r²SCAN single point with band energies (13 atoms, 384 k-points, bands at 84 k-points): 10 s on 4 vCPUs (AMD EPYC).", "r²SCAN single point with band energies, 4 runs (13 atoms, 384 k-points): from 7 s (bands at 195 k-points) to 9 s (bands at 453 k-points) on 16 vCPUs (AMD EPYC), summing to 30 s.", "BoltzTraP2, band interpolation and Boltzmann transport, 3 runs (13 atoms, 6 bands): from 8 s (84 irreducible k-points) to 11 s (453 irreducible k-points) on 4 vCPUs, summing to 27 s.", "Together these used 10 vCPU-minutes."]}}